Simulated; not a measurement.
{"formula": "BaScAsH2", "space_group": "Cmcm", "property": "Bader charges", "method": {"name": "r²SCAN, with Bader's analysis of the density", "program": "our DFT code", "known_error": "In our tests on over 100 crystals, our DFT code's and VASP's mean charges of an element differed by 0.01 e in the median, and by about 0.3 e at most, in perchlorates, where our DFT code's match a calculation with all the electrons."}, "notes": ["A Bader charge is not an oxidation state: in a salt it's usually smaller, and in an alloy it also counts how the atoms share the space.", "Our own script averages the atoms' charges, and gives any maximum of the density on a bond between two like atoms of a non-metal or metalloid to those atoms."], "caution": "The crystal's structure or ground state is in some doubt; see the notes after the results.", "values": {"mean_charges_e": {"Ba": 1.39, "Sc": 1.74, "As": -1.71, "H": -0.71}, "mean_basin_volumes_Å3": {"Ba": 25.9, "Sc": 11.3, "As": 35.2, "H": 10.8}}, "structure": {"cell": {"a": 3.973, "b": 12.603, "c": 7.516}, "sites": [["Ba", "4c", 0, 0.269, 0.25], ["Sc", "4a", 0, 0, 0], ["As", "4c", 0, 0.5407, 0.25], ["H", "8f", 0, 0.1578, 0.5542]], "relaxed_in": "r²SCAN", "starting_structure": "a calculated one from the Alexandria database"}, "ground_state": {"method": "r²SCAN", "program": "our DFT code", "energy_above_hull_meV_per_atom": 0, "magnetic_order": "none"}, "notes_on_the_results": {"notes": ["The remaining notes are on the crystal's structure and ground state.", "In r²SCAN, a gap as narrow as this crystal's is often half the real one, or less."]}, "run_times": {"this_property": ["Our DFT code, r²SCAN single point with Bader charges (10 atoms, 240 k-points): 28 s on 4 vCPUs (Intel Xeon)."]}}